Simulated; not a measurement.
{"property": "migration barrier of a dopant or an impurity", "host": "AlN", "host_structure": "wurtzite", "guest": "O", "defect": "interstitial O", "charge": -2, "unpaired_electrons": 0, "choice_of_charge": "A rough first look in r²SCAN tried the charges +2, 0 and −2. This one was taken as the lowest of those over part of the gap. It needn't be the stable one at a given Fermi level.", "definition": "The highest point of the lowest path that was found on which the guest can travel without end in at least one direction, counted from the defect's lowest form (a form is a relaxed local minimum), at a fixed charge and spin. As for diffusion in equilibrium, the path needn't pass through that form, though a guest that starts there has to get out of it first. The guest may take a host atom's site while that atom stays beside it (within 3.3 Å for the lowest form, unless the path has a lower one, and about 4.7 Å on the way, or 0.3 Å more in the larger cell). It leaves out the energy to form the defect, and any trapping at others.", "method": "Plane-wave PAW DFT in our DFT code, on the host's r²SCAN lattice, with the supercell fixed and all atoms free. Forms were relaxed from many starts and joined by climbing-image elastic bands, in r²SCAN at 420 eV, in 96 sites with one mean-value k-point. The search then went on from its low forms and hops in 300 sites with the Γ point. In all it took 82 relaxations and 52 bands in r²SCAN. r²SCAN's barrier is from single points on the deciding structures, at 520 eV with one mean-value k-point. HSE06's adds to each of those the change from r²SCAN to HSE06 in the 96-site cell, where both relaxed the forms and the bands. HSE06 had no search of its own. The barrier has no spin polarisation. Single points at 420 eV, with the searches' k-points, then tested the lowest form and the highest saddle against r²SCAN's triplet and, if that lay under 2.5 eV above, against a start with opposite spins. Warnings about magnetism can come from those. A charged cell has a uniform background, and no correction, which would nearly cancel in a barrier. There is no zero-point, thermal, spin–orbit or added dispersion term.", "known_errors": "Against measured barriers of interstitials, r²SCAN missed 13 in covalent semiconductors, mostly silicon, by 0.11 eV on average (at worst 0.75 too low); 5 of H, Li and He in TiO₂, SnO₂ and In₂O₃ by 0.42 eV on average (at worst 1.15 too low); and 10 loosely measured ones, most in nitrides, by 0.43 eV on average (at worst 1.15 too low). HSE06 did about as well. None was of a halogen or in HfO₂, ZrO₂ or Al₂O₃, and a measured barrier can include trapping or be along a harder direction. The search can miss a lower form or path. A second one, with other random starts and twice the effort, moved 3 of 97 barriers by over 0.1 eV. VASP, on the same structures, came within 0.02 eV of 18 r²SCAN barriers of closed-shell defects in hosts with a gap, on average, and 0.11 at worst.", "migration_barrier_eV": {"r2SCAN": 1.18, "HSE06": 1.18}, "r2SCAN_barrier_is_for_travel": "within the (0 0 1) plane", "directions": {"about": "These are r²SCAN's as relaxed, and those by extent count from form A. Directions and planes are in the conventional cell, and stand for their equivalents, which together may span more dimensions than one path does. All but the lowest had a lighter search, and so are upper bounds.", "r2SCAN_barriers_by_extent_of_travel_eV": {"within the (0 0 1) plane": 1.18, "in all three dimensions": 1.46}}, "path": {"about": "Structures and energies here are r²SCAN's as relaxed, before the final single points, and energies count from form A. A letter stands for all of a form's copies by symmetry, and a hop may be taken either way. Up to five of the lowest forms are listed, with those on the path. Other atoms than those named may lie well off their sites.", "forms": {"A": {"r2SCAN_energy_eV": 0.0, "is": "O between the sites. Nearest to the guest are 3 Al at 1.79 Å."}, "B": {"r2SCAN_energy_eV": 0.37, "is": "O between the sites. Nearest to the guest are 3 Al at 1.74 to 1.95 Å."}, "C": {"r2SCAN_energy_eV": 0.79, "is": "O between the sites, with a displaced N atom 2.3 Å from it. Nearest to the guest are 1 Al at 1.72 Å and 3 Al at 1.93 to 1.94 Å."}, "D": {"r2SCAN_energy_eV": 4.98, "is": "O 0.9 Å from a site of N. Nearest to the guest are 1 N at 1.47 Å and 2 Al at 1.74 to 1.82 Å."}, "E": {"r2SCAN_energy_eV": 5.14, "is": "O 1.0 Å from a site of N. Nearest to the guest are 1 N at 1.48 Å and 2 Al at 1.73 to 1.92 Å."}}, "hops": [{"hop": 1, "between": ["A", "C"], "largest_moves": "O by 1.7 Å and N by 1.3 Å", "r2SCAN_energies_along_it_eV": [0.0, 0.28, 0.92, 1.18, 1.07, 0.79], "is_the_highest": true}], "a_sequence_of_hops_that_repeats": [1, 1], "at_the_highest_saddle": "Nearest to the guest are 3 Al at 1.68 to 1.87 Å."}, "r2SCAN_as_relaxed_by_sites_in_the_supercell_eV": {"96": 1.14, "300": 1.18, "96, for the larger cell's form and saddle": 1.14}, "structures": {"about": "The cells are the host's r²SCAN ones. The atoms are those within 4.5 Å of the guest, in Å from it, as r²SCAN relaxed them. The saddle needn't lie beside the lowest form.", "space_group": "P6_3mc (186)", "conventional_cell_ang": [[3.107, 0.0, 0.0], [-1.553, 2.69, 0.0], [0.0, 0.0, 4.978]], "supercell_ang": [[0.0, 0.0, 14.935], [15.533, 0.0, 0.0], [-7.767, 13.452, 0.0]], "lowest_form": ["O 0.00 0.00 0.00", "Al 0.00 1.65 -0.68", "Al -1.43 -0.83 -0.68", "Al 1.43 -0.83 -0.68", "N 1.68 -0.97 1.30", "N -1.68 -0.97 1.30", "N 0.00 1.94 1.30", "N 1.67 0.96 -1.45", "N 0.00 -1.93 -1.45", "N -1.67 0.96 -1.45", "Al 1.51 0.87 1.72", "Al 0.00 -1.75 1.72", "Al -1.51 0.87 1.72", "Al 3.13 1.81 -0.76", "Al 0.00 -3.61 -0.76", "Al -3.13 1.81 -0.76", "Al 1.57 0.91 -3.27", "Al 0.00 -1.81 -3.27", "Al -1.57 0.91 -3.27", "N 3.10 1.79 1.15", "N 0.00 -3.58 1.15", "N -3.10 1.79 1.15", "N 3.08 -1.78 -1.31", "N 0.00 3.55 -1.31", "N -3.08 -1.78 -1.31", "N 1.56 0.90 3.65", "N 0.00 -1.80 3.65", "N -1.56 0.90 3.65", "Al -3.18 -1.83 1.80", "Al 3.18 -1.84 1.80", "Al 0.00 3.67 1.80", "N 1.55 -0.90 -3.87", "N 0.00 1.79 -3.87", "N -1.55 -0.90 -3.87"], "highest_saddle": ["O 0.00 0.00 0.00", "Al -0.92 1.36 -0.36", "Al 0.96 -1.35 -0.60", "Al 0.74 0.32 1.69", "N -0.87 1.48 1.57", "N 0.97 -1.58 1.44", "N 1.69 0.01 -1.65", "Al -2.10 -1.35 -0.55", "N -2.32 0.43 -1.19", "N -0.63 -2.34 -1.21", "Al 2.56 1.21 -0.65", "N -2.20 -1.40 1.36", "N 2.40 1.25 1.26", "Al -2.29 0.40 1.99", "Al -0.63 -2.34 1.92", "N -0.67 3.05 -1.14", "Al 1.00 0.33 -3.23", "N 2.51 -2.43 -1.13", "Al -2.20 0.39 -3.06", "Al -0.70 3.19 2.01", "N 0.86 0.38 3.74", "Al -0.64 -2.31 -3.09", "N -0.63 1.25 -3.67", "Al 2.50 -2.37 1.94", "Al 0.90 3.94 -0.57", "Al -3.83 1.29 -0.57", "N 2.46 3.05 -1.19", "N 0.88 -1.48 -3.80", "Al -0.64 -4.09 -0.59", "N -3.83 1.29 1.34", "Al 4.01 -1.42 -0.58", "N 0.88 3.99 1.33", "Al 2.42 3.03 1.89", "Al -0.64 3.03 -3.05", "N 4.20 0.38 -1.12", "N -0.67 -4.13 1.32", "Al 3.97 0.37 1.87", "Al 2.42 -2.25 -3.01", "N 4.03 -1.44 1.33"]}, "warnings_in_any_run_including_those_set_aside": {"cutoff_below_recommended": "The cutoff of 420 eV is below the recommended 500 eV.", "neb_end_point": "The last end point is at least 0.710 eV higher than another geometry on the same side of the energy maximum, so the barrier from this end point is underestimated.", "lost_moment": "An atom or the cell lost its initial magnetic moment."}, "run_times": ["a first look at one charge, with several r²SCAN relaxations side by side, in our DFT code (97 atoms): 218 s on 16 vCPUs (AMD EPYC).", "a stretch of the search, which is many r²SCAN relaxations and elastic bands, in our DFT code, 3 runs (97 to 301 atoms): 580 to 2,514 s each on 16 vCPUs (AMD EPYC).", "r²SCAN single point, in our DFT code, 2 runs (97 atoms): 14 to 16 s each on 16 vCPUs (AMD EPYC).", "r²SCAN single point, at the higher cutoff and on the finer mesh, in our DFT code, 2 runs (301 atoms): 56 to 58 s each on 16 vCPUs (AMD EPYC).", "relaxations in r²SCAN and then in HSE06, in our DFT code (97 atoms): 56 s on 16 vCPUs (AMD EPYC).", "elastic bands in r²SCAN and then in HSE06, with their ends' relaxations, in our DFT code (97 atoms): 188 s on 16 vCPUs (AMD EPYC).", "HSE06 single point, in our DFT code (97 atoms): 32 s on 16 vCPUs (AMD EPYC).", "r²SCAN single points that test a closed shell against spin-polarised states, in our DFT code, 3 runs (97 to 301 atoms): 38 to 96 s each on 16 vCPUs (AMD EPYC)."]}